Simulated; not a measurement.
{"formula": "SrRu3O12", "space_group": "R3c", "property": "surface energy and work function", "of": {"face": "(0 1 -1 2)", "terminations": ["O, with O at 0.64 Å beneath it as cut", "O, with RuO at 1.61 Å beneath it as cut"]}, "method": {"name": "r²SCAN on a slab", "program": "dft", "known_error": "In our r²SCAN tests on four faces of Fe and Ni, work functions were 0.25 to 1.0 eV too low, and Fe's mean surface energy matched measurement; other magnets' are untested."}, "notes": ["The slab was started in the crystal's magnetic order, and no other was tried at the face.", "The surface stress is rough: in our test on one face of a metal, it went from 0.8 to 1.9 N/m with the mesh and the thickness.", "The cut isn't flat, but goes round some atoms.", "The cut breaks 2.1 Sr–O (2.52 Å) bonds per nm², for the two new faces together.", "The slab's two sides differ, so its energy and stress are their means, and any pair of numbers is in the order of the terminations.", "The slab is bare and stoichiometric. A learned potential (PET-OMat) chose its cut and starting positions, from which r²SCAN relaxed it, with its middle held. A reconstruction may have been missed, and no other thickness was tried.", "The remaining notes are on the crystal's structure and ground state.", "Without a U, r²SCAN can turn an insulating oxide or halide with moments into a metal.", "r²SCAN can give a metal moments that are too large, or that the real one lacks, and can choose the wrong order."], "caution": "Some of these results are doubtful; see the notes after them.", "structure": {"cell": {"a": 8.785, "c": 28.5}, "sites": [["Sr", "6a", 0, 0, 0], ["Ru", "18b", 0.0139, 0.3632, 0.2738], ["O", "18b", 0.0176, 0.4733, 0.3241], ["O", "18b", 0.0773, 0.2325, 0.5619], ["O", "18b", 0.0867, 0.5354, 0.9501], ["O", "18b", 0.0962, 0.5402, 0.5977]], "relaxed_in": "r²SCAN", "starting_structure": "a calculated one from the Alexandria database", "slab": {"atoms": 64, "thickness_A": 13.4, "surface_cell": {"a": 8.79, "b": 10.77, "gamma": 90.0}}}, "values": {"mean_surface_energy_J_per_m2": 0.094, "work_function_eV": [6.19, 5.95], "mean_tensile_surface_stress_averaged_over_directions_N_per_m": 0.0, "outer_atoms_move_out_from_slab_middle_A": [{"O": 0.06}, {"O": -0.15}]}, "ground_state": {"method": "r²SCAN", "program": "dft", "energy_above_hull_meV_per_atom": 127, "magnetic_order": "ferromagnetic", "kind_of_order_is_decided_in_this_method": false}, "notes_on_the_results": {"notes": ["Relaxing moves O atoms by up to 1.2 Å, so the values are of a face that has rearranged, and may no longer end as it was cut.", "The surface energy is so low that long-range dispersion forces, which r²SCAN lacks, may add much to it.", "The atoms of so soft a crystal can stay where the learned potential left them, with forces under the limit, so the outer atoms' moves are unsure.", "Another cut of this face gives 0.081 J/m², as the mean of its two sides.", "The remaining notes are on the crystal's structure and ground state.", "The magnetic order is undecided, since the lowest states are too close to rank with confidence.", "The ground state's Fermi level lies about 0.2 eV above a gap of about 2.5 eV, with 4 electrons between them for every 32 atoms."]}, "run_times": {"this_property": ["The learned potential PET-OMat, first guess at the structure, which DFT may not use (32 atoms): 11 s on 4 vCPUs (AMD EPYC).", "The learned potential PET-OMat, screening and relaxations of candidate slabs, 4 runs: from 2.9 min (at most 96 atoms, 1 face) to 7.7 min (at most 172 atoms, 4 faces) on 16 vCPUs (AMD EPYC), summing to 22 min.", "r²SCAN relaxation in a fixed cell, 4 runs (64 atoms, spin-polarised, cell with vacuum): from 4.6 min (25 k-points, 15 steps) to 14 min (20 k-points, 12 steps) on 16 vCPUs (AMD EPYC), summing to 43 min.", "r²SCAN single point, 7 runs (spin-polarised): from 90 s (32 atoms, 7×7×7 k-mesh) to 9.4 min (64 atoms, 42 k-points, cell with vacuum) on 16 vCPUs (AMD EPYC), summing to 39 min.", "Together these used 27 vCPU-hours.", "These runs were for 4 cuts of its faces together."]}}